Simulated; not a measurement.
{"formula": "Hf2ZrPt4Sb4", "space_group": "I-42m", "property": "point defect", "of": {"defect": "As on Sb's site", "site": ["Sb", "4e", 0, 0, 0.2662]}, "method": {"name": "HSE06 supercell at one k-point, with the atoms held where r²SCAN left them after a search in PBEsol, and corrected for its size", "program": "VASP 6.6.1, with our DFT code for the band gap and the permittivities, and pydefect 0.10.1 for the correction"}, "notes": ["An electron that might trap itself beside it wasn't sought. Only the nearest neighbours are listed, so longer bonds may be left out.", "The remaining notes are on the crystal's structure and ground state.", "The gap in r²SCAN is typically 20 to 30% too narrow, by our tests.", "With spin–orbit coupling a gap in r²SCAN is usually too narrow, so it needn't be nearer the real one than the gap without."], "structure": {"cell": {"a": 6.371, "c": 12.482}, "sites": [["Hf", "4d", 0, 0.5, 0.25], ["Zr", "2a", 0, 0, 0], ["Pt", "8i", 0.2358, 0.2358, 0.1321], ["Sb", "4c", 0, 0.5, 0], ["Sb", "4e", 0, 0, 0.2662]], "relaxed_in": "r²SCAN", "starting_structure": "a calculated one from the Open Quantum Materials Database"}, "values": {"host_band_gap_eV": 1.47, "stable_charges": [0], "transition_levels": []}, "ground_state": {"method": "r²SCAN", "program": "our DFT code", "energy_above_hull_meV_per_atom": 0, "magnetic_order": "none"}, "notes_on_the_results": {"notes": ["Charges from +2 to −2 were calculated, in a supercell of 55 atoms whose images lie 11.8 Å apart. There, at one mean-value k-point, away from Γ, VASP relaxed 16 defect structures with PBEsol, and then, with r²SCAN, the best at each charge that the defect held. A relaxation stops, often at its first step in the second functional, once it is predicted to gain under 4 meV more in the first or 8 meV in the second, and that gain is counted. One that runs out of steps may have up to 50 meV left. The size correction (after Kumagai and Oba) uses a static permittivity of 17.8 to 18.4 by axis. Of two sites it is on the one that is lowest at a charge of 0, by 0.07 eV in PBEsol. Its other charges were started only there, and on another site its levels may differ.", "VASP then ran HSE06 on one of the defect's structures and on the perfect cell, with the atoms held. Those are the states that were stable in r²SCAN or might become so, and the hybrid hasn't tested any other charge. The valence-band top is the perfect cell's highest level, moved by r²SCAN's step from its k-point to the true top, and the gap of 1.5 eV is HSE06's by our DFT code. These values leave out spin–orbit coupling, which narrows the ground state's gap by 0.15 eV.", "The defect is neutral at every Fermi level, with no level found in the gap. No positive state was found to be stable in the gap. No negative state was found to be stable in the gap.", "Counting from the valence-band top, the study from r²SCAN's energies, in the same gap, has no level in the gap.", "At a charge of 0, it has 4 Pt at 2.62 to 2.67 Å and 4 Hf at 3.16 Å, where Sb had 4 Pt at 2.70 Å and 4 Hf at 3.19 Å."], "on_the_method": {"known_error": "This sort of defect wasn't checked systematically, but donors' levels deeper than 0.1 eV were 0.3 eV from measured ones on average, and anion vacancies' 0.5 eV."}}, "run_times": {"this_property": ["Our DFT code, r²SCAN single point (11 atoms, 36 k-points): 18 s on 4 vCPUs (Intel Xeon).", "Our DFT code, HSE06 single point with band energies (11 atoms, 75 k-points, bands at 5 k-points): 4.5 min on 16 vCPUs (Intel Xeon).", "Our DFT code, r²SCAN single point with band energies (11 atoms, 75 k-points, bands at 4 k-points): 11 s on 4 vCPUs (Intel Xeon).", "Our DFT code, r²SCAN DFPT Γ-point phonons, permittivity and Born charges with their ground state (11 atoms, 75 k-points, further k-points of its own for the field's response): 86 s on 16 vCPUs (AMD EPYC).", "pydefect, finite-size charge corrections, 13 runs: 1 to 2 s each on 4 vCPUs (AMD EPYC), summing to 23 s.", "Its runs, timed or not, include those on the perfect crystal, and the semilocal search for the defect's structures."]}}